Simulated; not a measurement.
{"formula": "Os", "space_group": "P6_3/mmc", "property": "sound speeds, the Debye temperature, and rough estimates of the thermal conductivity", "method": {"name": "Christoffel's equation for sound, starting from the crystal as relaxed in rev-vdW-DF2", "program": "VASP 6.6.1", "run_in": "rev-vdW-DF2", "by_quantity": ["Debye temperature, longitudinal speed of sound, transverse speed of sound: rev-vdW-DF2, from the elastic constants"], "in_general": "The elastic constants, from strained cells in the ground state's own method, give the speeds and the Debye temperature. Cahill's model gives the conductivity of a glass, and Slack's formula a rough one for the crystal, with no scattering calculated and the anharmonicity guessed from Poisson's ratio. In our test on 51 measured crystals, with r²SCAN's elastic constants, Slack's was typically off by a factor of 2.6, either way. The ground state's own program gives the stresses. Our own scripts fit the elastic constants to them, and apply the published formulas."}, "values": {"longitudinal_sound_speed_of_a_polycrystal_in_km/s": 5.87, "shear_sound_speed_of_a_polycrystal_in_km/s": 3.46, "Debye_mean_of_the_sound_speeds_in_km/s": 3.83, "highest_sound_speed_in_any_direction_in_km/s": 6.15, "lowest_sound_speed_in_any_direction_in_km/s": 3.42, "acoustic_impedance_of_a_polycrystal_in_MRayl": 131.1, "Debye_temperature_from_the_elastic_constants_in_K": 472, "least_lattice_thermal_conductivity_at_300_K_by_Cahill's_model_in_W/(m_K)": 1.05, "lattice_thermal_conductivity_at_300_K_by_Slack's_formula_in_W/(m_K)": null}, "structure": {"cell": {"a": 2.745, "c": 4.333}, "sites": [["Os", "2c", "1/3", "2/3", 0.25]], "relaxed_in": "rev-vdW-DF2", "starting_structure": "a measured one from the Crystallography Open Database"}, "notes_on_the_results": {"notes": ["Sound, from the elastic constants by VASP's rev-vdW-DF2: in a polycrystal 5.87 km/s lengthwise and 3.46 in shear, from a bulk modulus of 413 GPa, a shear modulus of 268 GPa and a density of 22.34 g/cm³. Its acoustic impedance is 131.1 MRayl.", "The three waves' speeds in km/s are 5.81, 3.43 and 3.42 along a; 6.15, 3.42 and 3.42 along c. Over all directions they range from 3.42 to 6.15.", "Debye temperature: 472 K, from a mean speed of 3.83 km/s, which is over the single crystal's directions and weights the slowest waves most.", "Cahill's model gives 1.05 W/(m K) at 300 K for the conductivity that its lattice would have as a glass, which is roughly the least that it could have.", "In rev-vdW-DF2 it is a metal, whose electrons carry and scatter heat, so Slack's estimate is left out."]}, "run_times": {"this_calculation": ["The learned potential PET-OMat, finite-difference Hessian to precondition DFT's relaxation, 4 runs (2 atoms): 1 to 9 s each on 4 vCPUs (AMD EPYC), summing to 19 s.", "VASP, rev-vdW-DF2 relaxation in a fixed cell for the elastic constants, 4 runs (2 atoms, 17,100 k-points): from 53 s (1 step) to 9.6 min (2 steps) on 16 vCPUs (AMD EPYC), summing to 21 min.", "Together these used 5.6 vCPU-hours."]}}